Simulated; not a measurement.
{"formula": "Sr3ZrTi2O9", "space_group": "P-3m1", "property": "phonon spectrum", "method": {"name": "harmonic phonons by finite displacements in r²SCAN", "program": "Our DFT code for the forces and phonopy 4.13 for the interpolation, with our own scripts for the force constants and sums", "known_error": "In our tests of r²SCAN, 11 of 136 crystals with a measured structure had an imaginary mode, and in 7 crystals whose lowest mode was at 20i to 73i cm⁻¹, VASP's lay within 9 cm⁻¹ of it."}, "notes": ["The force constants are from frozen waves at 4 distinct wavevectors, on a superlattice that is at least 11 Å across.", "The LO–TO splitting is from Born charges and ε∞ found by perturbation theory in our DFT code with r²SCAN.", "The zone's boundary is listed only where a wave doubles the cell.", "The dispersion's lines are in the reciprocal axes of the conventional cell, and run from Γ up to the wave that doubles the primitive cell. A point with * is interpolated, which is least sure for the lowest branches, and can make a real mode imaginary. At ζ = 0 the longitudinal modes have their shift for that direction.", "A negative frequency is an imaginary one.", "The remaining notes are on the crystal's structure and ground state.", "The gap in r²SCAN is typically 20 to 30% too narrow, by our tests."], "caution": "Some of these results are doubtful; see the notes after them.", "structure": {"cell": {"a": 5.631, "c": 6.918}, "sites": [["Sr", "1a", 0, 0, 0], ["Sr", "2d", "1/3", "2/3", 0.3235], ["Zr", "1b", 0, 0, 0.5], ["Ti", "2d", "1/3", "2/3", 0.8383], ["O", "3e", 0.5, 0, 0], ["O", "6i", 0.1715, 0.8285, 0.6751]], "relaxed_in": "r²SCAN", "starting_structure": "a calculated one from the Alexandria database"}, "values": {"has_imaginary_modes": true, "most_imaginary_frequency_cm-1": -120, "most_imaginary_at": "A", "highest_frequency_cm-1": 857, "optical_frequencies_at_gamma_cm-1": [44, 44, 52, 55, 69, 79, 79, 91, 91, 93, 107, 107, 109, 109, 117, 167, 167, 176, 215, 215, 217, 314, 314, 326, 339, 352, 352, 400, 400, 405, 405, 449, 459, 494, 494, 538, 551, 551, 568, 568, 817, 853], "frequencies_at_zone_boundary_cm-1": {"A": [-120, -120, -120, 71, 71, 77, 77, 103, 106, 117, 117, 124, 124, 124, 137, 137, 159, 193, 203, 214, 233, 233, 236, 236, 288, 288, 301, 301, 383, 402, 402, 419, 421, 421, 450, 470, 494, 494, 552, 552, 567, 567, 769, 814, 857], "M": [-96, 79, 83, 86, 94, 94, 95, 101, 102, 106, 132, 138, 154, 155, 161, 171, 185, 215, 228, 230, 233, 239, 240, 286, 289, 313, 317, 321, 337, 338, 348, 433, 447, 447, 464, 484, 490, 494, 535, 543, 549, 572, 798, 803, 823], "L": [79, 80, 81, 88, 91, 94, 96, 97, 97, 109, 131, 133, 153, 157, 158, 170, 172, 173, 180, 217, 241, 251, 256, 281, 285, 315, 316, 320, 326, 365, 367, 379, 417, 454, 477, 496, 505, 507, 514, 539, 544, 575, 770, 805, 833]}, "dispersion_cm-1": {"(ζ, 0, 0)": {"ζ = 0": [0, 0, 0, 44, 52, 55, 69, 79, 79, 84, 91, 93, 106, 107, 107, 109, 117, 145, 167, 176, 215, 215, 217, 310, 314, 326, 339, 352, 352, 400, 400, 404, 405, 443, 449, 459, 494, 496, 538, 551, 568, 568, 774, 817, 853], "ζ = 1/4*": [-74, 56, 59, 88, 97, 97, 98, 100, 101, 106, 108, 111, 124, 135, 136, 160, 168, 168, 186, 206, 223, 233, 245, 256, 282, 283, 328, 333, 364, 377, 386, 419, 431, 440, 463, 480, 491, 493, 537, 548, 557, 570, 783, 810, 840], "ζ = 1/2": [-96, 79, 83, 86, 94, 94, 95, 101, 102, 106, 132, 138, 154, 155, 161, 171, 185, 215, 228, 230, 233, 239, 240, 286, 289, 313, 317, 321, 337, 338, 348, 433, 447, 447, 464, 484, 490, 494, 535, 543, 549, 572, 798, 803, 823]}, "(ζ, ζ, 0)": {"ζ = 0": [0, 0, 0, 44, 52, 55, 69, 79, 79, 84, 91, 93, 106, 107, 107, 109, 117, 145, 167, 176, 215, 215, 217, 310, 314, 326, 339, 352, 352, 400, 400, 404, 405, 443, 449, 459, 494, 496, 538, 551, 568, 568, 774, 817, 853], "ζ = 1/3*": [79, 79, 84, 84, 86, 89, 89, 101, 104, 107, 109, 109, 149, 149, 150, 222, 222, 223, 229, 233, 233, 253, 253, 264, 267, 295, 295, 347, 364, 364, 376, 395, 395, 466, 466, 489, 492, 510, 510, 551, 557, 557, 801, 801, 821], "ζ = 1/2": [-96, 79, 83, 86, 94, 94, 95, 101, 102, 106, 132, 138, 154, 155, 161, 171, 185, 215, 228, 230, 233, 239, 240, 286, 289, 313, 317, 321, 337, 338, 348, 433, 447, 447, 464, 484, 490, 494, 535, 543, 549, 572, 798, 803, 823]}, "(0, 0, ζ)": {"ζ = 0": [0, 0, 0, 44, 44, 52, 55, 79, 79, 91, 91, 93, 107, 107, 109, 109, 109, 146, 167, 167, 215, 215, 217, 314, 314, 320, 339, 352, 352, 400, 400, 405, 405, 423, 459, 462, 494, 494, 551, 551, 568, 568, 761, 826, 853], "ζ = 1/4*": [-98, -87, -87, 47, 47, 82, 85, 85, 99, 102, 102, 114, 114, 116, 131, 132, 132, 149, 190, 190, 212, 236, 236, 274, 283, 283, 348, 348, 367, 392, 392, 418, 418, 423, 451, 468, 494, 494, 551, 551, 567, 567, 765, 820, 855], "ζ = 1/2": [-120, -120, -120, 71, 71, 77, 77, 103, 106, 117, 117, 124, 124, 124, 137, 137, 159, 193, 203, 214, 233, 233, 236, 236, 288, 288, 301, 301, 383, 402, 402, 419, 421, 421, 450, 470, 494, 494, 552, 552, 567, 567, 769, 814, 857]}}, "density_of_states": {"bin_width_cm-1": 50, "percent_of_modes": [1, 13, 15, 9, 9, 7, 7, 6, 4, 9, 6, 4, 0, 0, 0, 2, 4, 0], "percent_imaginary": 2.0}, "mean_frequency_cm-1": null, "zero_point_energy_meV_per_atom": null, "vibrational_entropy_J_per_K_mol_atoms": null, "isochoric_heat_capacity_J_per_K_mol_atoms": null}, "ground_state": {"method": "r²SCAN", "program": "our DFT code", "energy_above_hull_meV_per_atom": 21, "magnetic_order": "none"}, "notes_on_the_results": {"notes": ["There are imaginary modes at 2 of the 4 wavevectors that were calculated. The lowest calculated mode is 120i cm⁻¹ at A. It has 100% of its kinetic energy on O, and moves the atoms mostly perpendicular to c. O moves furthest. So the crystal would distort at 0 K, unless zero-point motion prevents it. Heat can make such a structure stable, which harmonic phonons can't show.", "The optical frequencies at Γ are without the shift of the longitudinal modes, which takes none above the highest.", "The sums over the modes don't count as values, since they need every mode to be real. With every imaginary mode, which is 2.0% of all, taken as a real one of the same size, the sums over the zone give a mean frequency of 303 cm⁻¹, a zero-point energy of 56.4 meV per atom, and at 298 K an entropy of 24.4 and a heat capacity of 20.3 J/(K·mol of atoms). The lowest gap in the spectrum runs from 575 to 761 cm⁻¹."]}, "run_times": {"this_property": ["Our DFT code, r²SCAN single point (15 atoms, 144 k-points): 33 s on 4 vCPUs (Intel Xeon).", "Our DFT code, r²SCAN single point, 52 runs: from 11 s (15 atoms, 144 k-points) to 65 s (30 atoms, 72 k-points) on 16 vCPUs, summing to 27 min.", "Our DFT code, r²SCAN DFPT permittivity and Born charges with their ground state (15 atoms, 100 k-points, further k-points of its own for the field's response): 15 s on 16 vCPUs (Intel Xeon).", "phonopy, phonon spectrum and thermal properties from given force constants (15 atoms): 4 s on 4 vCPUs (AMD EPYC).", "phonopy, phonon density of states from given force constants (15 atoms): 2 s on 4 vCPUs (AMD EPYC).", "phonopy, phonon dispersion from given force constants (15 atoms): 2 s on 4 vCPUs (AMD EPYC).", "Together these used 7.3 vCPU-hours."]}}